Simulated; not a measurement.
{"property": "core-level binding energies and their shifts (XPS)", "surface": "Mo(110), with half a layer of O in threefold hollows (2×1)", "species": "SiMe3(OMe) (methoxytrimethylsilane), adsorbed whole. Its O is bonded to 1 Mo of the surface.", "structure_from": "r²SCAN+rVV10 in our DFT code relaxed it, after a search with a learned potential. It's the lowest structure found in which the adsorbate stays whole, but the search also met a lower product of a reaction. In that functional it lies at -0.95 eV from the clean slab and the free adsorbate.", "series": ["Core levels after adsorption of trimethylsilyl compounds, Me3SiX, on Mo(110), with half a layer of O in threefold hollows (2×1), changing the group X", "Core levels after adsorption of SiMe3(OMe) on metals with adsorbed O, changing the metal, with its usual cover of O", "Core levels after adsorption of SiMe3(OMe) on the metals, nitrides and oxides that meet in selective deposition, changing the surface"], "slab": "The slab was cut from the bulk crystal, with 4 atomic layers. The lowest 2 are held at the bulk's places. Here its cell has 64 Mo, 9 O, Si, 4 C and 12 H in all, on 1.12 nm², which makes 0.89 of the added species per nm². The pattern of O is borrowed from W(110).", "definition": "A binding energy is the energy that takes one electron out of that atom's core shell, with the other electrons relaxed and the nuclei held, as in the main line of an X-ray photoelectron spectrum (XPS). It counts from the Fermi level. For a shift from a gas, the clean face's work function is added. A shift is this line less the other, so that a positive one is a higher binding energy. Its initial-state part is the change in the depth of the shell's Kohn–Sham level without a hole, and its final-state part is the rest, which is negative where the hole is better screened. Satellites, multiplets and vibrations are left out.", "method": "Plane-wave PAW DFT in VASP 6.6.1, in r²SCAN, RPBE and PBEsol, all on that one structure, with a cutoff of 450 eV, real-space projectors, Gaussian smearing of 0.15 eV, a Γ-centred 3×3 mesh, and the Coulomb kernel cut off across the vacuum. The PAW files are Mo_sv, O, Si_GW, C and H. Each energy is the difference of two self-consistent total energies, with and without the hole (ΔSCF). The hole is spherical and has no spin, and the rest of the core is frozen. The runs have no spin. The electron goes to the Fermi level. Our own classical correction, for a charge and its mirror image with the calculated dipole, takes out the repulsion of the hole's periodic images. Charges are Bader's, from critic2, and count the hole's own. They're only a rough guide to a shift, since a hole makes its atom's basin swell, and the border between two atoms of one element moves easily. So a species' gain of Bader electrons overstates what the hole draws from the slab, most of all where its atom is bonded to the surface. A bond here is a distance within about 0.4 Å of the sum of two covalent radii.", "scale": "The calculation gives only differences, so each functional is made to match one measured line of each element, which no shift depends on: Si 2p3/2 at 107.1 eV in SiH4 gas (our estimate from the 107.3 eV that Ozaki et al., 2016 give for Si 2p, which we take for the doublet's centre); O 1s at 539.9 eV in H2O gas (as given by Ozaki et al., 2016); C 1s at 290.84 eV in CH4 gas (as given by Wang and Chong, 2025); Mo 3d5/2 at 227.9 eV from the Fermi level in molybdenum (as given by the X-Ray Data Booklet).", "known_errors": "Our lab check was on faces of metals, clean and with atoms or small molecules. r²SCAN missed 19 measured shifts of the substrate's own top atoms by 0.07 eV on average, or 20% of their mean size (RPBE by 0.06 eV and PBEsol by 0.06 eV), and by 0.1 at most, and had the right sign in 15 of the 15 of 0.2 eV or more. It missed 34 binding energies by 0.20 eV on average, or 0.05% (RPBE by 0.26 eV and PBEsol by 0.27 eV), and by 0.7 at most. In a change of those from one species or surface to another it missed by 0.29 eV, or 23% of the changes' mean size. That met our own marks. It had no case like this one, with such a species on this sort of substrate, so these values' errors may be larger. On the molecules by which we chose the PAW files, r²SCAN's shifts differed on average from those of all-electron PySCF, whose whole core relaxes, by 0.18 eV for Si (7%; 6 molecules; 0.11 eV in the final-state part alone), 0.03 eV for O (2%; 8 molecules; 0.05 eV in the final-state part alone), 0.05 eV for C (1%; 10 molecules; 0.03 eV in the final-state part alone) and 0.17 eV for Mo (3%; 4 molecules; 0.04 eV in the final-state part alone). In tests on Al, Cu or Ru, a line moved by 0.02 eV on average and 0.07 at most with the holes twice as far apart, at the same coverage (6 holes, in PBEsol); by 0.01 eV on average and 0.02 at most with a finer k-mesh (6 holes, in PBEsol); by 0.04 eV on average and 0.14 at most with a cutoff of 600 eV and exact projectors (6 holes, in r²SCAN). At the top of a tall species the holes' distance moved one by 0.11 eV. No thicker slab of a metal was tested. No shift of a surface species from a free molecule was checked against measurements, and such a one also has the error of the face's vacuum level. The lines are for this coverage, and include the field of the species in the other cells. In three PBEsol tests outside metals, a quarter of the coverage moved a line by 0.14 to 0.37 eV, or 14 to 27% of the species' change to the vacuum level. A line also depends on its structure: bonds 0.02 Å shorter moved one molecule's Hf 4f by 0.22 eV.", "substrate": {"about": "Its own lines are of a hole in a supercell of 64 atoms of the bulk crystal, at the slab's calculated lattice. The scales' crystals have lattices of their own, so even a pure metal's line can differ a little from the one that sets its scale.", "binding_energy_eV": {"Mo 3d5/2": {"r²SCAN": 227.9, "RPBE": 227.9, "PBEsol": 227.9}}, "clean_face's_work_function_eV": {"r²SCAN": 5.09, "RPBE": 4.9, "PBEsol": 5.16}, "work_function_with_the_species_in_r²SCAN_eV": 3.97}, "lines": [{"line": "Si 2p3/2", "atom": "Si1", "which_is": "Si in SiMe3(OMe), bonded to O and 3 C", "atoms_like_it_with_itself": 1, "bond_lengths_ang": {"O": [1.73], "C": [1.85, 1.86, 1.86]}, "height_over_the_clean_face's_outermost_heavy_atom_ang": 2.6, "doubt": "With a hole in every cell the work function is under 2 eV, so the species probably draws too many electrons. In one such test, putting the holes twice as far apart cut those by 30%, and the line by 0.11 eV.", "binding_energy_eV": {"r²SCAN": 101.37, "RPBE": 101.35, "PBEsol": 101.26}, "shifts": [{"from": "free SiMe3(OMe)'s Si bonded to O and 3 C", "eV": {"r²SCAN": 0.15, "RPBE": 0.03, "PBEsol": 0.11}, "initial-state_part_in_r²SCAN_eV": 1.73, "final-state_part_in_r²SCAN_eV": -1.58}], "in_r²SCAN": {"bader_charge_without_and_with_the_hole_e": [2.87, 2.14], "species'_gain_of_bader_electrons_with_the_hole": 0.3, "correction_for_the_hole's_images_already_included_eV": -0.2}}, {"line": "O 1s", "atom": "O2", "which_is": "O in SiMe3(OMe), bonded to C and Si, and to Mo of the surface", "atoms_like_it_with_itself": 1, "bond_lengths_ang": {"C": [1.44], "Si": [1.73], "surface Mo": [2.47]}, "height_over_the_clean_face's_outermost_heavy_atom_ang": 1.2, "binding_energy_eV": {"r²SCAN": 532.6, "RPBE": 532.54, "PBEsol": 532.61}, "shifts": [{"from": "free SiMe3(OMe)'s O bonded to C and Si", "eV": {"r²SCAN": 0.11, "RPBE": -0.06, "PBEsol": 0.09}, "initial-state_part_in_r²SCAN_eV": 2.66, "final-state_part_in_r²SCAN_eV": -2.55}], "in_r²SCAN": {"bader_charge_without_and_with_the_hole_e": [-1.36, -0.82], "species'_gain_of_bader_electrons_with_the_hole": 0.3, "correction_for_the_hole's_images_already_included_eV": -0.08}}, {"line": "C 1s", "atom": "C3", "which_is": "C in SiMe3(OMe), bonded to 3 H and O", "atoms_like_it_with_itself": 1, "bond_lengths_ang": {"H": [1.09, 1.09, 1.1], "O": [1.44]}, "height_over_the_clean_face's_outermost_heavy_atom_ang": 1.7, "binding_energy_eV": {"r²SCAN": 286.18, "RPBE": 286.12, "PBEsol": 286.04}, "shifts": [{"from": "free SiMe3(OMe)'s C bonded to 3 H and O", "eV": {"r²SCAN": -0.86, "RPBE": -1.0, "PBEsol": -0.88}, "initial-state_part_in_r²SCAN_eV": 1.66, "final-state_part_in_r²SCAN_eV": -2.52}], "in_r²SCAN": {"bader_charge_without_and_with_the_hole_e": [0.41, -0.63], "species'_gain_of_bader_electrons_with_the_hole": 0.35, "correction_for_the_hole's_images_already_included_eV": -0.06}}, {"line": "C 1s", "atom": "C4", "which_is": "C in SiMe3(OMe), bonded to 3 H and Si", "atoms_like_it_with_itself": 3, "bond_lengths_ang": {"H": [1.09, 1.09, 1.1], "Si": [1.85]}, "height_over_the_clean_face's_outermost_heavy_atom_ang": 2.1, "binding_energy_eV": {"r²SCAN": 284.14, "RPBE": 284.2, "PBEsol": 284.12}, "shifts": [{"from": "free SiMe3(OMe)'s C bonded to 3 H and Si", "eV": {"r²SCAN": -0.58, "RPBE": -0.67, "PBEsol": -0.59}, "initial-state_part_in_r²SCAN_eV": 1.28, "final-state_part_in_r²SCAN_eV": -1.86}], "in_r²SCAN": {"bader_charge_without_and_with_the_hole_e": [-0.81, -1.48], "species'_gain_of_bader_electrons_with_the_hole": 0.23, "range_of_the_like_atoms'_initial-state_shifts_from_this_one_eV": [-0.05, 0.02], "correction_for_the_hole's_images_already_included_eV": -0.15}}, {"line": "Mo 3d5/2", "atom": "Mo5", "which_is": "surface Mo bonded to O and 10 Mo, and to O of the species", "atoms_like_it_with_itself": 1, "bond_lengths_ang": {"O": [2.06], "Mo": "2.60 to 3.23", "species O": [2.47]}, "height_over_the_clean_face's_outermost_heavy_atom_ang": -1.1, "binding_energy_eV": {"r²SCAN": 228.2, "RPBE": 228.14, "PBEsol": 228.15}, "shifts": [{"from": "the substrate's own line", "eV": {"r²SCAN": 0.3, "RPBE": 0.24, "PBEsol": 0.25}, "initial-state_part_in_r²SCAN_eV": 0.46, "final-state_part_in_r²SCAN_eV": -0.16}], "in_r²SCAN": {"bader_charge_without_and_with_the_hole_e": [0.52, 0.09], "correction_for_the_hole's_images_already_included_eV": 0.0}}], "agreement_of_the_functionals": {"shifts_whose_sign_they_agree_on": 3, "shifts_whose_sign_they_disagree_on": 0, "other_shifts_within_0.1_eV_of_zero_in_one_or_more": 2, "their_mean_span": "0.12 eV, or 30% of the shifts' mean size"}, "clean_face's_top_atoms'_binding_energies_in_r²SCAN_eV": ["O bonded to 3 Mo, 0.0 Å deep: 530.12", "Mo bonded to 2 O and 10 Mo, 1.1 Å deep: 228.29", "Mo bonded to O and 10 Mo, 1.2 Å deep: 228.05", "Mo bonded to 14 Mo, 3.4 Å deep: 228.01"], "structure": {"about": "In Å, with z along the outward normal. The atoms with lines are numbered, and the rest of the species and the slab's nearest atoms follow.", "cell_ang": [[10.891, 0.0, 0.0], [-3.63, 10.268, 0.0], [0.0, 0.0, 23.0]], "atoms": ["Si1 0.00 0.00 0.00", "O2 -0.16 1.06 -1.36", "C3 -0.28 2.42 -0.88", "C4 0.59 -1.69 -0.46", "Mo5 0.78 0.95 -3.63", "H 0.72 -2.22 0.49", "H 1.57 -1.69 -0.95", "H -0.12 -2.28 -1.04", "C 1.29 0.76 1.11", "H 0.99 1.69 1.59", "H 1.56 0.05 1.89", "H 2.20 0.96 0.53", "C -1.69 -0.11 0.77", "H -1.66 -0.79 1.62", "H -2.39 -0.50 0.04", "H -2.07 0.85 1.13", "H -0.81 2.45 0.08", "H -0.90 2.99 -1.59", "H 0.70 2.88 -0.79", "O 2.26 1.86 -2.54", "O -5.06 6.94 -2.59", "Mo -0.13 3.59 -3.79", "O 3.12 -0.73 -2.57", "O 1.32 4.41 -2.59", "Mo -1.82 0.88 -3.69", "O -2.35 -0.77 -2.57", "Mo 1.68 -1.56 -3.77", "Mo -0.03 -0.35 -5.95", "Mo 1.80 2.21 -5.89", "O -3.23 1.83 -2.57", "Mo -2.73 3.45 -3.71", "Mo 3.64 0.89 -3.70", "Mo -0.92 -1.69 -3.72", "Mo -0.92 2.20 -5.95", "Mo 2.73 3.45 -3.71", "Mo 2.69 -0.34 -5.90", "Mo -3.62 6.01 -3.71", "O 4.00 -3.31 -2.57"]}, "run_times": ["the ground state of a slab in VASP, in PBEsol and then RPBE and then r²SCAN (90 atoms): 5,935 s on 16 vCPUs (Intel Xeon).", "a core hole of a slab in VASP, in PBEsol and then RPBE and then r²SCAN, 5 runs (90 atoms): 3,356 to 4,672 s each on 16 vCPUs (AMD EPYC, Intel Xeon)."]}